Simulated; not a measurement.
{"formula": "CuAlHfS4", "space_group": "Imma", "property": "refractive index and optical absorption", "method": {"name": "r²SCAN by independent particles, moved to HSE06's gap, without excitons, local fields, phonons or spin–orbit coupling", "program": "dft", "known_error": "In our tests on 54 crystals with direct gaps over 1.2 eV, it missed the refractive index measured below the gap by 3% on average, while Abbe numbers were about a quarter too high, and absorption near the edge was often only half the measured."}, "notes": ["The onsets share the error of HSE06's gap. In our tests on nine compounds of Cu with an early transition metal, HSE06 was usually too wide, by 0.3 eV on average, and in two such oxides of Ag it was within 0.25.", "The remaining notes are on the crystal's structure and ground state.", "r²SCAN puts Cu's and Ag's filled d levels too high, so such a compound's gap is typically 0.6 to 1.1 eV too narrow, and can close."], "caution": "Some of these results are doubtful; see the notes after them.", "values": {"refractive_index_at_long_wavelengths": 2.87, "electronic_permittivity": 8.21, "refractive_index_at_589_nm": 3.05, "refractive_index_at_589_nm_by_polarisation": {"along a": 3.07, "along b": 3.12, "along c": 3.02}, "birefringence_at_long_wavelengths": 0.188, "birefringence_at_589_nm": 0.103, "abbe_number": null, "onset_of_direct_absorption_at_1_per_μm_eV": 1.16, "onset_above_band_gap_eV": 0.08, "onset_of_direct_absorption_at_10_per_μm_eV": 2.77, "direct_absorption_at_589_nm_per_μm": 8.2, "efficiency_of_an_ideal_solar_cell_0.5_μm_thick_by_direct_absorption_percent": 30.3}, "structure": {"cell": {"a": 7.129, "b": 7.208, "c": 10.253}, "sites": [["Cu", "4e", 0, 0.25, 0.6332], ["Al", "4c", 0.25, 0.25, 0.25], ["Hf", "4a", 0, 0, 0], ["S", "8h", 0, 0.0218, 0.2481], ["S", "8i", 0.2486, 0.25, 0.0067]], "relaxed_in": "r²SCAN", "starting_structure": "a calculated one from the Alexandria database"}, "ground_state": {"method": "r²SCAN", "program": "dft", "energy_above_hull_meV_per_atom": 40, "magnetic_order": "none"}, "notes_on_the_results": {"notes": ["Every transition is moved up by 0.71 eV, which makes the least direct gap 1.08 eV, as in HSE06. That is also its band gap.", "The transition across r²SCAN's least direct gap, at Γ, is weak: its Kane energy 2|p|²/m is 0.16 eV, as a mean over polarisations (0.00 along a, 0.00 along b and 0.48 along c). The first transition at that point whose mean Kane energy is 1 eV or more lies 2.13 eV higher.", "Some polarisation reaches 1 per μm at 1.13 eV, and at 1.36 eV all of them do, a spread of 0.23 eV. By axis, it is first reached at 1.15 eV along a, 1.36 eV along b and 1.13 eV along c.", "Up to 8 eV, the mean ε₂, smoothed by 0.1 eV, has peaks of 7.8 at 3.6 eV and 8.0 at 6.7 eV.", "Light of 589 nm lies above the direct gap, so the index there is the real part of a complex one, which we haven't tested and which can change fast with the wavelength. The mean index rises by 0.0426 from 656 to 486 nm, for an Abbe number of 48.1, which doesn't count, since the crystal absorbs at or near those wavelengths.", "Sunlight (AM1.5G) offers 44.5 mA/cm² above the band gap of 1.08 eV, of which a film 500 nm thick on a mirror, with no reflection at its front, absorbs 41.8. With only the radiative loss of a perfect absorber with that gap, a film's efficiency would be 30.3%. That is as uncertain as the absorption near the edge.", "The shift exceeds the gap that it corrects, so the strength of the absorption near the edge is uncertain."]}, "run_times": {"this_property": ["HSE06 single point (14 atoms, 4×4×4 k-mesh): 25 s on 16 vCPUs (AMD EPYC).", "r²SCAN single point with independent-particle optics, 2 runs (14 atoms, 5×5×5 k-mesh): 31 s (1 k-point for the optics, 28 empty bands) and 10 min (62 empty bands, k·p interpolation between the k-points) on 4 vCPUs (AMD EPYC).", "Together these used 49 vCPU-minutes."]}}